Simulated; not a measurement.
{"formula": "Zr3Cu9Al2", "space_group": "Immm", "property": "electric field gradients and quadrupole couplings", "method": {"name": "r²SCAN", "program": "dft", "known_error": "In our tests on 74 crystals, 83 quadrupole couplings of various elements lay typically 10% from the measured ones, and within 25% four times in five, though small ones can be far off."}, "notes": ["The gradients are for atoms at rest. Vzz is the tensor's principal value of largest size. A coupling is the size of eQVzz/h, for the isotope's tabulated quadrupole moment Q (Stone, IAEA, INDC(NDS)-0833, 2021). A site's number counts its element's sites in the structure's order."], "caution": "Some of these results are doubtful; see the notes after them.", "structure": {"cell": {"a": 4.116, "b": 8.187, "c": 12.057}, "sites": [["Zr", "2a", 0, 0, 0], ["Zr", "4i", 0, 0, 0.2853], ["Cu", "2d", 0.5, 0, 0.5], ["Cu", "8l", 0, 0.2886, 0.1362], ["Cu", "8l", 0, 0.3558, 0.3373], ["Al", "4h", 0, 0.1817, 0.5]], "relaxed_in": "r²SCAN", "starting_structure": "a calculated one from the Alexandria database"}, "values": {"sites": {"Zr1": {"Vzz_1e21_V_per_m2": -5.92, "asymmetry": 0.4, "isotope": "91Zr", "quadrupole_coupling_size_MHz": 25.2, "highest_NQR_line_MHz": 7.34}, "Zr2": {"Vzz_1e21_V_per_m2": -2.09, "asymmetry": 0.2, "isotope": "91Zr", "quadrupole_coupling_size_MHz": 8.91, "highest_NQR_line_MHz": 2.65}, "Cu1": {"Vzz_1e21_V_per_m2": -3.92, "asymmetry": 0.09, "Vzz_axis": "along c", "isotope": "63Cu", "quadrupole_coupling_size_MHz": 20.9, "highest_NQR_line_MHz": 10.4}, "Cu2": {"Vzz_1e21_V_per_m2": 3.75, "asymmetry": 0.35, "Vzz_axis": "at 88° to its shortest bond (to Cu)", "isotope": "63Cu", "quadrupole_coupling_size_MHz": 20.0, "highest_NQR_line_MHz": 10.2}, "Cu3": {"Vzz_1e21_V_per_m2": 3.28, "asymmetry": 0.53, "Vzz_axis": "towards a neighbouring Cu", "isotope": "63Cu", "quadrupole_coupling_size_MHz": 17.5, "highest_NQR_line_MHz": 9.12}, "Al": {"Vzz_1e21_V_per_m2": -2.08, "asymmetry": 0.4, "isotope": "27Al", "quadrupole_coupling_size_MHz": 7.37, "highest_NQR_line_MHz": 2.15}}}, "ground_state": {"method": "r²SCAN", "program": "dft", "energy_above_hull_meV_per_atom": 99, "magnetic_order": "none"}, "notes_on_the_results": {"notes": ["By Löwdin's projections, Cu1's d orbitals hold 9.73 electrons, and dxy + dx²−y² − (dxz + dyz)/2 − dz² is −0.02, with z along the axis of Vzz; Cu2's d orbitals hold 9.70 electrons, and dxy + dx²−y² − (dxz + dyz)/2 − dz² is +0.01, with z along the axis of Vzz; Cu3's d orbitals hold 9.69 electrons, and dxy + dx²−y² − (dxz + dyz)/2 − dz² is −0.01, with z along the axis of Vzz. These counts move charge from anions to cations, so they compare only between sites with like neighbours, and to about 0.03 electron. A positive imbalance makes Vzz more positive, but uneven p orbitals, which aren't counted, often outweigh it.", "At Zr1, Zr2 and Al, a coarser mesh of k-points may change the gradient by up to a quarter, or by 0.04 × 10²¹ V/m² where it is small."]}, "run_times": {"this_property": ["r²SCAN single point with electric field gradients, 2 runs (14 atoms): 24 s (432 k-points) and 57 s (1,080 k-points) on 16 vCPUs (Intel Xeon).", "r²SCAN single point (14 atoms, 432 k-points, spin-polarised): 2.1 min on 16 vCPUs (Intel Xeon).", "Together these used 56 vCPU-minutes."]}}